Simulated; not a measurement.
{"formula": "ScMo2O7F", "space_group": "P2/c", "property": "relaxed structure and formation energy", "method": {"name": "r²SCAN", "program": "dft", "known_error": "On oxides and halides in our tests, it missed measured formation enthalpies by 0.07 eV per atom and volumes by 1% on average. Its competing phases and elements may have used any of our builds. Put on one zero, their energies agreed within 0.13 meV per atom in nine of ten, but about one magnetic run in fifty ended in another state."}, "notes": ["A learned potential took the relaxation's first steps, and DFT finished it. No distortion of lower symmetry was looked for, except any that an order of spins or orbitals brings, so the crystal may be unstable against one.", "The hull is built from a list of measured and predicted phases of these elements, in the same method. Most of those were relaxed by a learned potential and then loosely by DFT, which in a few left the potential's cell as it was.", "In our tests the cohesive energies of 22 transition metals missed by 0.4 eV per atom on average, and a compound carries its elements' errors in proportion.", "A label such as O1 counts that element's sites, in the structure's order.", "The formation energy is relative to hcp Sc (ferromagnetic in r²SCAN, unlike the real metal; the moments lower that metal by about 40 meV per Sc atom), bcc Mo, O₂ molecules and F₂ molecules.", "Our list of phases has no other structure of this formula, so none was compared.", "The gap in r²SCAN is typically 20 to 30% too narrow, by our tests."], "values": {"formation_energy_eV_per_atom": -2.654, "energy_above_hull_meV_per_atom": 0, "cohesive_energy_eV_per_atom": 5.93, "band_gap_eV": 2.95, "gap_is_direct": false, "least_direct_gap_eV": 3.25, "density_g_per_cm3": 4.25, "volume_Å3_per_atom": 13.07, "magnetic_order": "none", "dimensions_of_bonding": 3, "is_polar": false, "nearest_neighbours_Å": {"Mo–O": 1.71, "Sc–F": 2.03}, "neighbours": {"Sc": "2 F at 2.03 Å and 5 O (2 at 2.17, 1 at 2.18 and 2 at 2.19 Å) [ScF₂O₅ pentagonal bipyramid]", "Mo": "6 O at 1.71 to 2.35 Å [MoO₆ octahedron, uneven bonds, angles 72 to 108°]", "O1": "2 Mo at 1.96 Å (134° apart) and 1 Sc at 2.18 Å", "O2": "2 Mo at 1.86 and 2.17 Å and 1 Sc at 2.19 Å", "O3": "1 Mo at 1.74 Å and 1 Sc at 2.17 Å (Mo–O–Sc 156°)", "O4": "2 Mo at 1.71 and 2.35 Å (174° apart)", "F": "2 Sc at 2.03 Å (179° apart)"}, "shortest_distances_of_other_pairs_Å": {"Mo–Mo": 3.18, "Sc–Mo": 3.46}, "lowest_mixture_of_other_formulas": [{"formula": "Sc2Mo3O12", "space_group": "Pbcn", "share_of_atoms": 0.515, "formation_energy_eV_per_atom": -2.667, "structure_is_from": "the Materials Project"}, {"formula": "MoO3", "space_group": "P2_1/c", "share_of_atoms": 0.364, "formation_energy_eV_per_atom": -2.069, "structure_is_from": "the Materials Project"}, {"formula": "ScF3", "space_group": "Pm-3m", "share_of_atoms": 0.121, "formation_energy_eV_per_atom": -4.256, "structure_is_from": "the Materials Project"}], "energy_above_that_mixture_meV_per_atom": -12}, "structure": {"cell": {"a": 4.054, "b": 6.325, "c": 11.219, "beta": 90.32}, "sites": [["Sc", "2e", 0, 0.2154, 0.25], ["Mo", "4g", 0.0908, 0.3185, 0.5927], ["O", "2e", 0, 0.5608, 0.25], ["O", "4g", 0.0018, 0.3458, 0.069], ["O", "4g", 0.0153, 0.0574, 0.6325], ["O", "4g", 0.4875, 0.3334, 0.9046], ["F", "2f", 0.5, 0.2138, 0.25]], "relaxed_in": "r²SCAN", "before_relaxation": {"source": "a guess, made by putting other elements into another crystal's structure, and relaxing or resizing it with learned potentials", "space_group": "P2/c", "cell": {"a": 4.059, "b": 6.343, "c": 11.234, "beta": 90.35}, "sites": [["Sc", "2e", 0, 0.2133, 0.25], ["Mo", "4g", 0.0903, 0.32, 0.5932], ["O", "2e", 0, 0.5562, 0.25], ["O", "4g", 0.0013, 0.3438, 0.0683], ["O", "4g", 0.0138, 0.06, 0.6338], ["O", "4g", 0.488, 0.3354, 0.904], ["F", "2f", 0.5, 0.2053, 0.25]]}}, "notes_on_the_results": {"notes": ["Through its 5 O and 2 F, Sc shares edges with 2 Mo, and corners with 2 Sc and 4 Mo. Through its 6 O, Mo shares edges with 1 Sc and 1 Mo, and corners with 2 Sc and 3 Mo (Mo–O–Mo 134 to 174°).", "The MoO₃ in the mixture lies 28 meV per atom below a measured form, which is in space group Pnma (COD 9014987).", "The relaxed crystal is itself among the listed phases, one built by analogy with a form of YMo₂O₇F.", "No moments survive from a start with parallel spins.", "The band gap is indirect, from the zone-boundary point k = (0.5, 0, 0) to Γ. The least direct gap lies at the zone-boundary point k = (0.5, 0, 0). Here k is in the reciprocal axes of the conventional cell."]}, "run_times": {"relaxation_and_ground_state": ["The learned potential PET-MAD, first guess at the structure, which DFT may not use (22 atoms): 16 s on 4 vCPUs (AMD EPYC).", "r²SCAN single point (22 atoms, 30 k-points, spin-polarised): 18 s on 4 vCPUs (AMD EPYC).", "r²SCAN single point (22 atoms, 140 k-points): 10 s on 16 vCPUs (AMD EPYC).", "r²SCAN relaxation (22 atoms, 30 k-points, 7 steps): 12 s on 16 vCPUs (AMD EPYC).", "r²SCAN single point with band energies (22 atoms, 30 k-points, bands at 86 k-points): 12 s on 16 vCPUs (AMD EPYC).", "r²SCAN single point with band energies (22 atoms, 30 k-points, bands at 10 k-points): 13 s on 4 vCPUs (AMD EPYC).", "Together these used 12 vCPU-minutes."]}}